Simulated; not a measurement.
{"formula": "La8Ga2Ti2O19", "space_group": "Pm", "property": "effective masses", "method": {"name": "r²SCAN without spin–orbit coupling or phonons, as the bare bands' conductivity masses, averaged over each edge's carriers at 300 K", "program": "The DFT code and BoltzTraP2 26.3.1", "known_error": "We have no test on bands as narrow as its holes', whose masses depend strongly on the functional, and whose real carriers often hop as small polarons, while in our tests the electrons' masses of 12 semiconductors were 8% off HSE06's."}, "notes": ["A carrier's mass is the harmonic mean over directions.", "The distance to the next band is the least at one k-point, among the states within 0.1 eV of the edge.", "A density-of-states mass gives the effective density of states at 300 K, and can lie under the conductivity mass where a band isn't parabolic.", "Values are capped at 50 mₑ. A heavier mass is only rough, and the interpolation's noise can make it far too light.", "Coordinates of k are in the reciprocal axes of the conventional cell.", "The remaining notes are on the crystal's structure and ground state.", "In a wide-gap oxide of Ti, V, Nb, Ta, Mo or W, the gap in r²SCAN is typically 0 to 15% below the measured edge of absorption, by our tests."], "structure": {"cell": {"a": 11.141, "b": 3.933, "c": 11.288, "beta": 90.16}, "sites": [["La", "1a", 0, 0, 0], ["La", "1a", 0.0433, 0, 0.6577], ["La", "1a", 0.4948, 0, 0.9243], ["La", "1a", 0.5369, 0, 0.2776], ["La", "1b", 0.2816, 0.5, 0.131], ["La", "1b", 0.321, 0.5, 0.5148], ["La", "1b", 0.7726, 0.5, 0.7821], ["La", "1b", 0.8039, 0.5, 0.4324], ["Ga", "1a", 0.0859, 0, 0.3415], ["Ga", "1b", 0.2056, 0.5, 0.845], ["Ti", "1a", 0.5993, 0, 0.5924], ["Ti", "1b", 0.7045, 0.5, 0.0865], ["O", "1a", 0.1405, 0, 0.1951], ["O", "1a", 0.1556, 0, 0.8406], ["O", "1a", 0.1865, 0, 0.4658], ["O", "1a", 0.3999, 0, 0.113], ["O", "1a", 0.4411, 0, 0.5583], ["O", "1a", 0.637, 0, 0.7518], ["O", "1a", 0.6613, 0, 0.0925], ["O", "1a", 0.6822, 0, 0.4478], ["O", "1a", 0.8955, 0, 0.8174], ["O", "1a", 0.9332, 0, 0.3822], ["O", "1b", 0.1173, 0.5, 0.9941], ["O", "1b", 0.1847, 0.5, 0.6765], ["O", "1b", 0.3598, 0.5, 0.9086], ["O", "1b", 0.3992, 0.5, 0.3207], ["O", "1b", 0.6193, 0.5, 0.9433], ["O", "1b", 0.6377, 0.5, 0.5937], ["O", "1b", 0.6674, 0.5, 0.2517], ["O", "1b", 0.8574, 0.5, 0.041], ["O", "1b", 0.9134, 0.5, 0.6138]], "relaxed_in": "r²SCAN", "starting_structure": "a calculated one from the Materials Project"}, "values": {"electron_mass_mₑ": 2.9, "electron_masses_by_direction_mₑ": {"along b": 1.8, "at 4° from c": 3.7, "at 4° from the normal to the bc plane": 4.8}, "electron_density_of_states_mass_mₑ": 2.1, "effective_density_of_conduction_states_at_300_K_per_cm3": 7.7e+19, "conduction_bottom_at": "Γ", "distance_to_the_next_conduction_band_eV": 0.56, "hole_mass_mₑ": 13, "hole_masses_by_direction_mₑ": {"along b": 5.4, "along c": 24, "along a": "over 50"}, "hole_density_of_states_mass_mₑ": 16, "effective_density_of_valence_states_at_300_K_per_cm3": 1.5e+21, "valence_top_at": "zone-boundary point k = (0.5, 0.5, −0.5)", "distance_to_the_next_valence_band_eV": 0.0}, "ground_state": {"method": "r²SCAN", "program": "dft", "energy_above_hull_meV_per_atom": 52, "magnetic_order": "none"}, "notes_on_the_results": {"notes": ["Holes, whose edge lies at the zone-boundary point k = (0.5, 0.5, −0.5): 5.44 mₑ along b, 24.0 along c and 1200 along a, with a harmonic mean of 13.3. Their density-of-states mass, with all bands and valleys, is 15.6 mₑ. At the edge's own wavevector, the next band lies 0.07 eV lower. Among the states within 0.1 eV of the edge, that vertical distance falls to zero."]}, "run_times": {"this_property": ["r²SCAN single point with band energies, 5 runs (31 atoms, 20 k-points): from 40 s (bands at 35 k-points) to 2.9 min (bands at 320 k-points) on 16 vCPUs (AMD EPYC), summing to 9.7 min.", "r²SCAN single point with band energies (31 atoms, 20 k-points, bands at 1 k-point): 32 s on 4 vCPUs (AMD EPYC).", "BoltzTraP2, band interpolation and Boltzmann transport (31 atoms, 7 bands, 444 irreducible k-points): 4 s on 4 vCPUs (AMD EPYC).", "Together these used 2.6 vCPU-hours."]}}